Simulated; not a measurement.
{"material": "Ta(110) on TaN-ended Ta₂N(11−21) (ε-Fe₂N structure)", "family": "metal films on conducting carbides and nitrides", "design": {"metal": "Ta(110)", "substrate": "Ta2N(11-21):TaN"}, "interface": "Ta(110) on TaN-ended Ta₂N(11−21) (ε-Fe₂N structure)", "metal_structure": "bcc", "model": "A clean film on a clean face, at 0 K. It is strained to a common cell with at least six of its atoms to a layer, and never to a smaller one or a multiple of that, even where the two lattices match, so it usually meets the face at many different sites. The work of adhesion is the work to part them, or twice the metal's surface energy if that is less. The contact angle follows from it by the Young–Dupré equation.", "method": "r²SCAN+rVV10 with PAW at 450 eV, in the DFT code. The learned potential PET-MAD searched for the face's reconstruction and the film's placing, and DFT relaxed the lowest that it found, with the ceramic's lower half held and the film's outer layers rigid. There is no dipole correction. Each material's crystal and surface energy, and an insulator's band edges, were calculated once beforehand, and aren't among this design's timed runs.", "check_against_measurements": {"summary": "The work of adhesion was compared with published wetting, mostly read at second hand (Samsonov 1980, Xiao 1996, Nicholas 1998, Frage 2002, and others). Nearly all is of liquid drops, whose works were divided by 0.78, the median ratio of the liquids' measured tensions to the calculated surface energies. Only six pairs on these crystals were scored, too few for a verdict. Changes between Ag, Cu, Co and Ni on TiN were 0.89 J/m² off, against 1.68 for predicting none. The one change of substrate was 2.7 J/m² off, against a single doubtful angle for Co on ZrN, so the least change is supported only for a change of metal. On TiN and TiC, Ag, Cu, Co and Sn came out 0.5 to 1.2 J/m² too high. Pairs that reacted in the laboratory or were disputed were left out, though some are allowed here, such as Co on TiC. The angle was not scored, and the height is unchecked. Those six are all on the rock salt structure. Two that were found later, Cu on Mo₂C and Ag on Ti₂SnC, were missed by 0.1 and 0.2 J/m². The second was calculated to wet fully, so its value is just twice silver's surface energy. The other structures are unchecked, as are films of Sb, Bi and compounds.", "properties": {"work of adhesion": {"bar": "missed, with an error in a change of 1.30 J/m² where at most 0.45 was allowed, on 4 independent changes where 8 were needed", "least_change_taken_as_resolved": "1.5 J/m²"}}}, "warnings": ["This face's ending names its highest atoms, or an ionic crystal's highest cation, which needn't make up its whole outer plane."], "work_of_adhesion_J_per_m2": 4.53, "work_to_part_J_per_m2": 4.53, "work_to_part_before_sides_relax_J_per_m2": 5.12, "work_to_part_by_PET_MAD_J_per_m2": 4.22, "given_back_as_sides_relax_J_per_m2": {"film": 0.23, "ceramic": 0.36}, "contact_angle_degrees": 54, "metal_surface_energy_J_per_m2": 2.86, "ceramic_surface_energy_mean_of_both_faces_J_per_m2": 2.89, "first_layer_above_highest_ceramic_atom_angstrom": 2.27, "first_layer_to_nearest_ceramic_atom": {"Ta–Ta": {"least_angstrom": 2.67, "mean_angstrom": 2.79, "film_atoms": 13, "film_atoms_near_the_least": 13, "near_means_within_angstrom": 0.35}, "Ta–N": {"least_angstrom": 2.21, "mean_angstrom": 3.2, "film_atoms": 13, "film_atoms_near_the_least": 2, "near_means_within_angstrom": 0.35}}, "in_the_top_angstrom_of_a_cell_of_the_bare_face": "2 N and 6 Ta", "area_angstrom2": 102.1, "film_principal_strains": [0.0608, -0.0357], "angle_as_laid_between_film_shortest_in_plane_bond_and_face_shortest_repeat_degrees": 23.1, "k_mesh": [4, 2, 1], "crystals": ["Ta₂N is indexed in P-31m, with a = 5.279 Å, c = 4.921 Å, as DFT relaxed it. It started from the Materials Project's entry mp-1079438, which PET-MAD relaxed first."], "structure_relaxed_by_PET_MAD": {"cell_angstrom": [[7.217, 0.0, 0.0], [-2.849, 14.149, 0.0], [0.0, 0.0, 28.397]], "elements": ["Ta", "Ta", "Ta", "Ta", "Ta", "Ta", "N", "N", "Ta", "Ta", "Ta", "Ta", "Ta", "Ta", "N", "N", "N", "N", "Ta", "Ta", "Ta", "Ta", "Ta", "Ta", "N", "N", "Ta", "Ta", "Ta", "Ta", "Ta", "Ta", "N", "N", "N", "N", "Ta", "Ta", "Ta", "Ta", "Ta", "Ta", "N", "N", "Ta", "Ta", "Ta", "Ta", "Ta", "Ta", "N", "N", "N", "N", "Ta", "Ta", "Ta", "Ta", "Ta", "Ta", "N", "N", "Ta", "Ta", "Ta", "Ta", "Ta", "Ta", "N", "N", "N", "N", "Ta", "Ta", "Ta", "Ta", "Ta", "Ta", "Ta", "Ta", "Ta", "Ta", "Ta", "Ta", "Ta", "Ta", "Ta", "Ta", "Ta", "Ta", "Ta", "Ta", "Ta", "Ta", "Ta", "Ta", "Ta", "Ta", "Ta", "Ta", "Ta", "Ta", "Ta", "Ta", "Ta", "Ta", "Ta", "Ta", "Ta", "Ta", "Ta", "Ta", "Ta", "Ta", "Ta", "Ta", "Ta", "Ta", "Ta", "Ta", "Ta", "Ta", "Ta", "Ta"], "positions_angstrom": [[2.408, 9.903, 13.589], [3.537, 3.192, 13.514], [0.165, 7.573, 13.54], [2.106, 0.597, 13.572], [4.287, 12.553, 13.488], [5.537, 5.286, 13.546], [-0.806, 12.625, 13.482], [0.387, 5.443, 13.378], [-0.685, 10.502, 13.301], [0.53, 3.275, 13.27], [1.327, 12.629, 13.366], [2.44, 5.857, 13.352], [4.669, 8.134, 13.368], [5.699, 1.016, 13.353], [4.408, 10.381, 13.401], [5.619, 3.176, 13.479], [0.778, 9.237, 12.341], [2.108, 2.237, 12.247], [-1.017, 12.746, 11.291], [0.325, 5.608, 11.252], [4.205, 10.395, 11.233], [5.575, 3.305, 11.238], [2.284, 8.011, 11.307], [3.659, 1.01, 11.243], [4.385, 8.259, 11.157], [5.754, 1.172, 11.138], [3.115, 13.207, 10.91], [4.571, 6.139, 10.946], [-0.727, 8.471, 10.932], [0.627, 1.364, 10.978], [1.228, 10.795, 10.894], [2.566, 3.768, 10.859], [0.778, 7.27, 9.94], [2.173, 0.205, 9.92], [4.639, 12.003, 9.93], [6.024, 4.9, 9.906], [4.183, 8.392, 8.951], [5.608, 1.317, 8.951], [0.828, 13.107, 8.95], [2.253, 6.033, 8.95], [-1.102, 10.75, 8.95], [0.323, 3.676, 8.95], [1.012, 10.988, 8.749], [2.437, 3.913, 8.749], [1.205, 8.873, 8.577], [2.63, 1.798, 8.577], [3.141, 11.264, 8.512], [4.566, 4.19, 8.512], [-2.169, 13.609, 8.568], [-0.744, 6.535, 8.568], [4.808, 9.898, 5.509], [6.233, 2.823, 5.509], [2.747, 7.588, 7.636], [4.171, 0.513, 7.636], [0.828, 11.184, 6.603], [2.252, 4.109, 6.603], [-1.09, 8.774, 6.528], [0.334, 1.699, 6.528], [2.791, 13.482, 6.634], [4.216, 6.408, 6.634], [-2.313, 13.731, 6.272], [-0.888, 6.657, 6.272], [-2.051, 11.605, 6.443], [-0.627, 4.531, 6.443], [-0.195, 13.973, 6.319], [1.23, 6.898, 6.319], [3.169, 9.295, 6.433], [4.594, 2.221, 6.433], [1.272, 12.807, 5.5], [2.696, 5.732, 5.5], [1.003, 9.068, 6.25], [2.428, 1.993, 6.25], [0.896, 4.379, 15.775], [3.473, 5.312, 15.868], [1.254, 7.494, 16.019], [5.906, 6.508, 16.01], [3.652, 8.52, 16.02], [1.388, 10.702, 15.97], [-0.679, 12.752, 15.728], [-1.022, 9.451, 15.922], [3.96, 11.592, 15.974], [2.0, 13.9, 15.817], [0.004, 16.164, 15.918], [4.61, 15.003, 15.736], [5.569, 3.091, 15.713], [0.502, 2.544, 18.126], [3.075, 3.602, 18.205], [0.964, 5.752, 18.226], [5.626, 4.676, 18.211], [3.514, 6.864, 18.272], [1.368, 9.073, 18.292], [-0.751, 11.251, 18.214], [6.052, 7.983, 18.283], [3.911, 10.172, 18.282], [1.793, 12.36, 18.218], [-0.296, 14.504, 18.169], [4.375, 13.411, 18.173], [2.315, 15.577, 18.14], [0.707, 4.159, 20.566], [3.263, 5.248, 20.566], [1.16, 7.424, 20.566], [5.82, 6.336, 20.566], [3.716, 8.513, 20.566], [1.612, 10.69, 20.566], [-0.491, 12.866, 20.566], [-0.944, 9.601, 20.566], [4.169, 11.778, 20.566], [2.065, 13.955, 20.566], [-0.038, 16.132, 20.566], [4.622, 15.043, 20.566], [5.367, 3.071, 20.566], [0.48, 2.526, 22.897], [3.037, 3.615, 22.897], [0.933, 5.792, 22.897], [5.593, 4.703, 22.897], [3.49, 6.88, 22.897], [1.386, 9.057, 22.897], [-0.718, 11.234, 22.897], [6.046, 7.969, 22.897], [3.942, 10.145, 22.897], [1.839, 12.322, 22.897], [-0.265, 14.499, 22.897], [4.395, 13.411, 22.897], [2.292, 15.588, 22.897]]}, "structure_relaxed_by_DFT": {"cell_angstrom": [[7.217, 0.0, 0.0], [-2.849, 14.149, 0.0], [0.0, 0.0, 28.397]], "elements": ["Ta", "Ta", "Ta", "Ta", "Ta", "Ta", "N", "N", "Ta", "Ta", "Ta", "Ta", "Ta", "Ta", "N", "N", "N", "N", "Ta", "Ta", "Ta", "Ta", "Ta", "Ta", "N", "N", "Ta", "Ta", "Ta", "Ta", "Ta", "Ta", "N", "N", "N", "N", "Ta", "Ta", "Ta", "Ta", "Ta", "Ta", "N", "N", "Ta", "Ta", "Ta", "Ta", "Ta", "Ta", "N", "N", "N", "N", "Ta", "Ta", "Ta", "Ta", "Ta", "Ta", "N", "N", "Ta", "Ta", "Ta", "Ta", "Ta", "Ta", "N", "N", "N", "N", "Ta", "Ta", "Ta", "Ta", "Ta", "Ta", "Ta", "Ta", "Ta", "Ta", "Ta", "Ta", "Ta", "Ta", "Ta", "Ta", "Ta", "Ta", "Ta", "Ta", "Ta", "Ta", "Ta", "Ta", "Ta", "Ta", "Ta", "Ta", "Ta", "Ta", "Ta", "Ta", "Ta", "Ta", "Ta", "Ta", "Ta", "Ta", "Ta", "Ta", "Ta", "Ta", "Ta", "Ta", "Ta", "Ta", "Ta", "Ta", "Ta", "Ta", "Ta", "Ta"], "positions_angstrom": [[2.42, 10.01, 13.533], [3.545, 3.16, 13.478], [0.172, 7.606, 13.53], [2.076, 0.611, 13.567], [4.317, 12.574, 13.466], [5.544, 5.283, 13.499], [-0.786, 12.626, 13.467], [0.384, 5.441, 13.398], [-0.661, 10.517, 13.251], [0.533, 3.249, 13.28], [1.35, 12.656, 13.349], [2.423, 5.828, 13.321], [4.666, 8.114, 13.329], [5.735, 0.99, 13.347], [4.459, 10.363, 13.5], [5.637, 3.163, 13.464], [0.79, 9.247, 12.301], [2.115, 2.211, 12.214], [-0.996, 12.725, 11.272], [0.342, 5.627, 11.25], [4.225, 10.403, 11.253], [5.566, 3.314, 11.227], [2.272, 8.022, 11.302], [3.678, 0.983, 11.225], [4.365, 8.263, 11.157], [5.764, 1.183, 11.139], [3.125, 13.192, 10.905], [4.552, 6.121, 10.925], [-0.743, 8.47, 10.934], [0.634, 1.37, 10.966], [1.268, 10.79, 10.868], [2.604, 3.759, 10.867], [0.762, 7.277, 9.939], [2.163, 0.211, 9.917], [4.655, 12.018, 9.93], [6.048, 4.928, 9.91], [4.183, 8.392, 8.951], [5.608, 1.317, 8.951], [0.828, 13.107, 8.95], [2.253, 6.033, 8.95], [-1.102, 10.75, 8.95], [0.323, 3.676, 8.95], [1.012, 10.988, 8.749], [2.437, 3.913, 8.749], [1.205, 8.873, 8.577], [2.63, 1.798, 8.577], [3.141, 11.264, 8.512], [4.566, 4.19, 8.512], [-2.169, 13.609, 8.568], [-0.744, 6.535, 8.568], [4.808, 9.898, 5.509], [6.233, 2.823, 5.509], [2.747, 7.588, 7.636], [4.171, 0.513, 7.636], [0.828, 11.184, 6.603], [2.252, 4.109, 6.603], [-1.09, 8.774, 6.528], [0.334, 1.699, 6.528], [2.791, 13.482, 6.634], [4.216, 6.408, 6.634], [-2.313, 13.731, 6.272], [-0.888, 6.657, 6.272], [-2.051, 11.605, 6.443], [-0.627, 4.531, 6.443], [-0.195, 13.973, 6.319], [1.23, 6.898, 6.319], [3.169, 9.295, 6.433], [4.594, 2.221, 6.433], [1.272, 12.807, 5.5], [2.696, 5.732, 5.5], [1.003, 9.068, 6.25], [2.428, 1.993, 6.25], [0.927, 4.34, 15.76], [3.482, 5.296, 15.808], [1.203, 7.434, 16.016], [5.905, 6.464, 15.954], [3.563, 8.497, 15.942], [1.279, 10.589, 15.881], [-0.697, 12.743, 15.69], [-1.149, 9.446, 15.831], [3.842, 11.586, 15.903], [1.987, 13.893, 15.797], [0.017, 16.145, 15.89], [4.607, 15.013, 15.698], [5.568, 3.09, 15.672], [0.493, 2.522, 18.084], [3.061, 3.582, 18.147], [0.931, 5.719, 18.188], [5.599, 4.651, 18.157], [3.472, 6.848, 18.202], [1.336, 9.045, 18.239], [-0.787, 11.222, 18.141], [6.003, 7.96, 18.21], [3.877, 10.152, 18.208], [1.763, 12.334, 18.148], [-0.31, 14.48, 18.123], [4.351, 13.391, 18.104], [2.304, 15.552, 18.089], [0.684, 4.14, 20.459], [3.24, 5.228, 20.459], [1.136, 7.405, 20.459], [5.797, 6.317, 20.459], [3.693, 8.494, 20.459], [1.589, 10.67, 20.459], [-0.514, 12.847, 20.459], [-0.967, 9.582, 20.459], [4.146, 11.759, 20.459], [2.042, 13.936, 20.459], [-0.062, 16.112, 20.459], [4.599, 15.024, 20.459], [5.344, 3.052, 20.459], [0.457, 2.507, 22.79], [3.014, 3.596, 22.79], [0.91, 5.772, 22.79], [5.57, 4.684, 22.79], [3.466, 6.861, 22.79], [1.363, 9.038, 22.79], [-0.741, 11.215, 22.79], [6.023, 7.949, 22.79], [3.919, 10.126, 22.79], [1.816, 12.303, 22.79], [-0.288, 14.48, 22.79], [4.372, 13.392, 22.79], [2.268, 15.568, 22.79]]}, "run_times": ["search of a film's placings with PET-MAD (124 atoms): 121 s on 16 vCPUs (AMD EPYC).", "r²SCAN+rVV10 relaxation of a slab, 5 runs (52 to 124 atoms): 78 to 773 s each on 16 vCPUs (AMD EPYC, Intel Xeon)."]}